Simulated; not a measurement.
{"formula": "CsBa2PuO5", "space_group": "Immm", "property": "magnetic ground state among collinear orders", "method": {"name": "r²SCAN+U (U = 1 eV on Pu)", "program": "dft", "known_error": "Our tests don't give its error for the magnetic order of a compound of Np or Pu, and it can choose the wrong order, or give one to a crystal that really has none."}, "notes": ["The moments are spins alone, and a site's is that within a sphere whose radius is about 0.4 of its atom's shortest bond.", "A label such as O2 counts that element's sites, in the structure's order.", "The values with spin–orbit coupling rest on a further run, with no atom moved and the spins started along c. All the others leave it out. A small change in an actinide's spin doesn't show that the coupling matters little.", "The moments on plutonium are the spins alone, without the orbital moment, which opposes the spin and is usually as large or larger. The real moments on plutonium, and their order, may be quite different, or they may vanish.", "With spin–orbit coupling a gap in r²SCAN+U is usually too narrow, so it needn't be nearer the real one than the gap without."], "caution": "Some of these results are doubtful; see the notes after them.", "values": {"magnetic_order": "antiferromagnetic", "kind_of_order_is_decided_in_this_method": true, "net_moment_μB_per_formula_unit": 0.0, "site_moments_μB": {"Pu": [2.8, -2.8], "O2": [0.05, -0.05]}, "with_spin_orbit": {"sizes_of_spin_moments_μB": {"Pu": 2.6}}, "without_it_on_the_same_k_points": {"sizes_of_spin_moments_μB": {"Pu": 2.8}}, "list_of_orders": [{"order": "the ground state's order (spins opposed in all of the Pu–Pu pairs at 4.41 Å, none at 6.70 Å and half at 7.29 Å)", "energy_meV_per_magnetic_atom": -10.1}, {"order": "spins opposed in all of the Pu–Pu pairs at 4.41 Å, all at 6.70 Å and half at 7.29 Å", "energy_meV_per_magnetic_atom": -10.0}, {"order": "spins opposed in none of the Pu–Pu pairs at 4.41 Å, none at 6.70 Å and all at 7.29 Å", "energy_meV_per_magnetic_atom": -1.1}, {"order": "spins opposed in none of the Pu–Pu pairs at 4.41 Å, all at 6.70 Å and all at 7.29 Å", "energy_meV_per_magnetic_atom": -0.7}, {"order": "parallel spins", "energy_meV_per_magnetic_atom": 0}]}, "structure": {"cell": {"a": 4.405, "b": 6.703, "c": 12.193}, "sites": [["Cs", "2a", 0, 0, 0], ["Ba", "4j", 0.5, 0, 0.2738], ["Pu", "2c", 0.5, 0.5, 0], ["O", "2d", 0.5, 0, 0.5], ["O", "8l", 0, 0.2112, 0.3694]], "relaxed_in": "r²SCAN+U (U = 1 eV on Pu)", "starting_structure": "a calculated one from the Alexandria database"}, "ground_state": {"method": "r²SCAN+U", "program": "dft", "energy_above_hull_meV_per_atom": 0}, "notes_on_the_results": {"notes": ["By their coarse meshes of k-points, the list's energies can be several meV off.", "Spins are opposed in all of the Pu–Pu pairs at 4.41 Å. The spins form alternating (101) layers, 4.1 Å apart. The pairs that O bridges at over 140° are Pu–O–Pu at 4.41 Å (180°), all opposed.", "This is the lowest state found from seven collinear starts. The list's distances and energies, per Pu, are from rougher runs with fewer k-points, on the structure relaxed from parallel spins. With the two compared states relaxed and with the full k-points, this state lies 9.5 meV per Pu below parallel spins. The list leaves out further states, from −0.6 up.", "An order of the f orbitals strains the crystal by up to 0.2% and shifts atoms by up to 0.02 Å, which is averaged out in the structure that is given.", "The electrons with a U may settle in several states, and this is the lowest that a search found in this cell. The orbitals with a U have less symmetry than the starting structure, and the atoms were free to follow. A run that starts from free atoms' orbitals, with high parallel spins, ends instead in another insulating state. That lies 13 meV per atom above the lowest state that a search of the orbitals finds, with both on a starting guess that a learned potential had relaxed and DFT hadn't."]}}